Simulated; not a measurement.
{"formula": "KPd2O3", "space_group": "R-3m", "property": "refractive index and optical absorption", "method": {"name": "r²SCAN by independent particles, moved to HSE06's gap, without excitons, local fields, phonons or spin–orbit coupling", "program": "dft", "known_error": "In our tests on 54 crystals with direct gaps over 1.2 eV, it missed the refractive index measured below the gap by 3% on average, while Abbe numbers were about a quarter too high, and absorption near the edge was often only half the measured."}, "notes": ["The onsets share the error of HSE06's gap. We have no test on such crystals, and in our tests on nine compounds of Pd, Pt or Ir without moments, none an oxide, fluoride or chloride, HSE06 missed the measured gap by 0.3 eV on average, either way.", "Coordinates of k are in the reciprocal axes of the conventional cell."], "caution": "Some of these results are doubtful; see the notes after them.", "values": {"refractive_index_at_long_wavelengths": 2.28, "electronic_permittivity": 5.2, "refractive_index_at_589_nm": 2.58, "refractive_index_at_589_nm_by_polarisation": {"across c": 2.8, "along c": 2.06}, "birefringence_at_long_wavelengths": 0.465, "birefringence_at_589_nm": 0.734, "abbe_number": null, "onset_of_direct_absorption_at_1_per_μm_eV": 2.11, "onset_above_band_gap_eV": 0.29, "onset_of_direct_absorption_at_10_per_μm_eV": 2.77, "direct_absorption_at_589_nm_per_μm": 0.71, "efficiency_of_an_ideal_solar_cell_0.5_μm_thick_by_direct_absorption_percent": 12.2}, "structure": {"cell": {"a": 6.127, "c": 18.382}, "sites": [["K", "6c", 0, 0, 0.1706], ["Pd", "3a", 0, 0, 0], ["Pd", "9e", 0.5, 0, 0], ["O", "18h", 0.1668, 0.8332, 0.7213]], "relaxed_in": "r²SCAN", "starting_structure": "a measured one from the Crystallography Open Database"}, "ground_state": {"method": "r²SCAN", "program": "dft", "energy_above_hull_meV_per_atom": 0, "magnetic_order": "none"}, "notes_on_the_results": {"notes": ["Every transition is moved up by 1.19 eV, which makes the least direct gap 2.10 eV, as in HSE06. The band gap in HSE06 is 1.82 eV, and without phonons nothing is absorbed between the two.", "The transition across r²SCAN's least direct gap, at a point near k = (0.4, 0, 0), is forbidden or nearly so: its Kane energy 2|p|²/m is under 0.01 eV. No transition at that point up to 3.0 eV higher has a mean Kane energy of 1 eV.", "Some polarisation reaches 1 per μm at 2.11 eV, but from 2.39 to 2.72 eV none does, and only at 2.73 eV do they all. By axis, it is first reached at 2.11 eV across c and 2.73 eV along c. In between, the strongest absorption falls back to 0.35 per μm, at 2.68 eV.", "Up to 9 eV, the mean ε₂, smoothed, has 5 peaks, of which the lowest in energy and the most prominent are 0.43 at 2.2 eV, 7.6 at 4.0 eV, 8.2 at 5.3 eV and 6.2 at 6.7 eV.", "Light of 589 nm lies above the direct gap, so the index there is the real part of a complex one, which we haven't tested and which can change fast with the wavelength. The mean index rises by 0.2063 from 656 to 486 nm, for an Abbe number of 7.7, which doesn't count, since the crystal absorbs at or near those wavelengths.", "Sunlight (AM1.5G) offers 19.0 mA/cm² above the band gap of 1.82 eV, of which a film 500 nm thick on a mirror, with no reflection at its front, absorbs 8.8 by direct transitions. With only the radiative loss of a perfect absorber with that gap, a film's efficiency would be 12.2%. That is as uncertain as the absorption near the edge.", "The shift exceeds the gap that it corrects, so the strength of the absorption near the edge is uncertain.", "Spin–orbit coupling, which is left out, narrows the band gap by 0.11 eV, but hardly changes the least direct one.", "A weaker band lies below the main absorption, and the onset at 1 per μm may be either's.", "The remaining notes are on the crystal's structure and ground state.", "In our tests on compounds of Rh, Ir, Pd, Pt or Au with oxygen or a halogen, so narrow a gap in r²SCAN was typically 45 to 65% narrower than HSE06's, which may itself be too wide."]}, "run_times": {"this_property": ["HSE06 single point with band energies (12 atoms, 108 k-points, bands at 6 k-points): 34 s on 16 vCPUs (AMD EPYC).", "r²SCAN single point with independent-particle optics, 2 runs (12 atoms, 196 k-points): 18 s (1 k-point for the optics, 37 empty bands) and 3.5 min (61 empty bands) on 4 vCPUs (AMD EPYC).", "Together these used 24 vCPU-minutes."]}}